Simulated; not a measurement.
{"formula": "BaPdAs", "space_group": "P-6m2", "property": "Bader charges", "method": {"name": "r²SCAN+rVV10, with Bader's analysis of the density", "program": "our DFT code", "known_error": "In our tests on over 100 crystals, our DFT code's and VASP's mean charges of an element differed by 0.01 e in the median, and by about 0.3 e at most, in perchlorates, where our DFT code's match a calculation with all the electrons."}, "notes": ["A Bader charge is not an oxidation state: in a salt it's usually smaller, and in an alloy it also counts how the atoms share the space.", "Our own script averages the atoms' charges, and gives any maximum of the density on a bond between two like atoms of a non-metal or metalloid to those atoms.", "Electrons between the atoms, as in an electride, count as an atom's unless the density has a maximum there."], "values": {"mean_charges_e": {"Ba": 1.31, "Pd": -0.53, "As": -0.78}, "mean_basin_volumes_Å3": {"Ba": 26.5, "Pd": 24.2, "As": 26.7}}, "structure": {"cell": {"a": 4.339, "c": 4.744}, "sites": [["Ba", "1a", 0, 0, 0], ["Pd", "1d", "1/3", "2/3", 0.5], ["As", "1f", "2/3", "1/3", 0.5]], "relaxed_in": "r²SCAN+rVV10", "starting_structure": "a calculated one from the Materials Project"}, "ground_state": {"method": "r²SCAN+rVV10", "program": "our DFT code", "energy_above_hull_meV_per_atom": 0, "magnetic_order": "none"}, "run_times": {"this_property": ["Our DFT code, r²SCAN+rVV10 single point with Bader charges (3 atoms, 3,150 k-points): 27 s on 4 vCPUs (Intel Xeon)."]}}